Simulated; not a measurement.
{"formula": "FeB4O7", "space_group": "P2_1/m", "property": "electronic permittivity and Born charges", "method": {"name": "HSE06 perturbation theory, with the ions held, on the structure from r²SCAN+U (U = 2.5 eV on Fe), in its magnetic order and averaged over that order's domains", "program": "dft", "known_error": "In our tests of HSE06 on 15 magnetic insulators, beside four in which it gave no value or didn't finish, the electronic permittivity was typically 6% from the measured one, and no crystal's mean error was much over 10%, except in two compounds of Eu, whose values were 20 and 51% too high."}, "notes": ["The indices and the reflectance, at normal incidence, hold well below the gap and above the vibrations, and the polarisability is by Clausius and Mossotti's relation. A single permittivity is a mean over directions, and the single index and the reflectance follow from the mean electronic permittivity. The principal indices are listed lowest first, and the birefringence is their spread.", "Tensors have x along a and y in the plane of a and b, and a Born tensor is that of the atom at its site's listed position, with a row for each direction of the field. An element's sites are numbered in the structure's order.", "The structure's stability wasn't tested in HSE06.", "The remaining notes are on the crystal's structure and ground state.", "In our tests on oxides, the gap in r²SCAN with a U missed measured ones by 0.5 eV on average, and was about as often too wide as too narrow.", "r²SCAN+U can choose the wrong magnetic order, or give one to a crystal that really has none.", "With a U, an order of the d orbitals can distort a crystal far more than it really does."], "values": {"electronic_permittivity": 3.16, "refractive_index": 1.78, "principal_refractive_indices": [1.757, 1.776, 1.796], "birefringence": 0.038, "reflectance_below_the_gap": 0.078, "electronic_polarisability_Å3_per_formula_unit": 9.23, "electronic_permittivity_tensor": [[3.11, 0, 0.03], [0, 3.22, 0], [0.03, 0, 3.14]], "born_charges_e": [{"site": "Fe", "mean": 2.46, "tensor": [[2.38, 0, -0.11], [0, 2.65, 0], [0.06, 0, 2.35]]}, {"site": "B1", "mean": 2.57, "tensor": [[2.63, 0, -0.06], [0, 2.51, 0], [0.14, 0, 2.57]]}, {"site": "B2", "mean": 2.51, "tensor": [[2.53, 0, 0.06], [0, 2.41, 0], [-0.18, 0, 2.58]]}, {"site": "B3", "mean": 2.59, "tensor": [[2.39, 0.05, 0.25], [-0.02, 2.67, -0.09], [0.27, 0.06, 2.7]]}, {"site": "O1", "mean": -1.82, "tensor": [[-2.2, 0, -0.13], [0, -2.1, 0], [-0.04, 0, -1.16]]}, {"site": "O2", "mean": -1.84, "tensor": [[-1.34, 0, 0.42], [0, -2.1, 0], [0.31, 0, -2.07]]}, {"site": "O3", "mean": -1.88, "tensor": [[-2.18, 0, 0.23], [0, -1.41, 0], [0.29, 0, -2.05]]}, {"site": "O4", "mean": -1.77, "tensor": [[-1.19, 0.27, -0.02], [0.18, -1.8, 0.43], [0.04, 0.27, -2.31]]}, {"site": "O5", "mean": -1.82, "tensor": [[-2.1, 0.14, -0.44], [0.25, -1.85, 0.37], [-0.6, 0.4, -1.5]]}]}, "structure": {"cell": {"a": 6.322, "b": 5.188, "c": 6.362, "beta": 117.66}, "sites": [["Fe", "2e", 0.2276, 0.25, 0.2258], ["B", "2e", 0.6847, 0.25, 0.9213], ["B", "2e", 0.9188, 0.25, 0.6817], ["B", "4f", 0.296, 0.5002, 0.7056], ["O", "2e", 0.1922, 0.25, 0.756], ["O", "2e", 0.7569, 0.25, 0.1924], ["O", "2e", 0.913, 0.25, 0.9104], ["O", "4f", 0.1913, 0.5228, 0.452], ["O", "4f", 0.4488, 0.5233, 0.1874]], "relaxed_in": "r²SCAN+U (U = 2.5 eV on Fe)", "starting_structure": "a calculated one from the Materials Project"}, "ground_state": {"method": "r²SCAN+U", "program": "dft", "energy_above_hull_meV_per_atom": 7, "magnetic_order": "antiferromagnetic"}, "notes_on_the_results": {"notes": ["The remaining notes are on the crystal's structure and ground state.", "The crystal's structure is within 0.1 Å of space group Cmcm.", "The crystal's relaxation began in space group Cmcm with 24 atoms in the primitive cell, and didn't keep that symmetry."]}, "run_times": {"this_property": ["HSE06 single point (48 atoms, 12 k-points, spin-polarised): 28 min on 16 vCPUs (AMD EPYC).", "HSE06 DFPT permittivity and Born charges with their ground state (48 atoms, 12 k-points, further k-points of its own for the field's response, spin-polarised): 11 min on 32 vCPUs (AMD EPYC).", "Together these used 14 vCPU-hours."]}}